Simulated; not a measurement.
{"formula": "MgCd2Se2S", "space_group": "Cmc2_1", "property": "effective masses", "method": {"name": "r²SCAN+rVV10 without spin–orbit coupling or phonons, as the bare bands' conductivity masses, averaged over each edge's carriers at 300 K", "program": "The DFT code and BoltzTraP2 26.3.1", "known_error": "In our tests against HSE06 with spin–orbit coupling, r²SCAN's mean masses were 8% off for the electrons of 12 semiconductors and 13% off for the holes of nine, which were mostly too light."}, "notes": ["A carrier's mass is the harmonic mean over directions.", "The distance to the next band is the least at one k-point, among the states within 0.1 eV of the edge.", "The remaining notes are on the crystal's structure and ground state.", "The gap in r²SCAN+rVV10 is typically 20 to 30% too narrow, by our tests."], "values": {"electron_mass_mₑ": 0.18, "electron_masses_by_direction_mₑ": {"along c": 0.18, "along a": 0.18, "along b": 0.19}, "electron_density_of_states_mass_mₑ": 0.18, "effective_density_of_conduction_states_at_300_K_per_cm3": 1.8e+18, "conduction_bottom_at": "Γ", "distance_to_the_next_conduction_band_eV": 1.22, "hole_mass_mₑ": 1.4, "hole_masses_by_direction_mₑ": {"along a": 1.1, "along b": 1.3, "along c": 1.8}, "hole_density_of_states_mass_mₑ": 1.7, "effective_density_of_valence_states_at_300_K_per_cm3": 5.4e+19, "valence_top_at": "Γ", "distance_to_the_next_valence_band_eV": 0.0}, "structure": {"cell": {"a": 12.679, "b": 7.286, "c": 6.844}, "sites": [["Mg", "4a", 0, 0.153, 0], ["Cd", "8b", 0.1608, 0.3266, 0.4818], ["Se", "8b", 0.1607, 0.327, 0.869], ["S", "4a", 0, 0.1538, 0.3571]], "relaxed_in": "r²SCAN+rVV10", "starting_structure": "a calculated one from the Alexandria database"}, "ground_state": {"method": "r²SCAN+rVV10", "program": "dft", "energy_above_hull_meV_per_atom": 42, "magnetic_order": "none"}, "run_times": {"this_property": ["r²SCAN+rVV10 single point with band energies, 6 runs (12 atoms, 36 k-points): from 11 s (bands at 77 k-points) to 29 s (bands at 320 k-points) on 16 vCPUs (AMD EPYC), summing to 2.0 min.", "BoltzTraP2, band interpolation and Boltzmann transport (12 atoms, 5 bands, 371 irreducible k-points): 13 s on 4 vCPUs (Intel Xeon).", "Together these used 33 vCPU-minutes."]}}